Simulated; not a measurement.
{"film": "amorphous Si₃N₄", "guest": "Sc", "charge": "+1", "method": "Plane-wave PAW DFT in our DFT code, at Γ, in fixed periodic cells with one added atom of the guest. Many starts were proposed by a learned potential, and r²SCAN found every structure here, with a cutoff of 330 eV, coarse grids and a held total spin. Energies are single points at those structures, with a free spin and the program's search for lower electronic states, in r²SCAN, r²SCAN+rVV10 and PBEsol at 570 eV, and in HSE06 and DD-PBE0 at 510 eV. (The cutoffs are smooth, and the program's warnings quote their upper ends, 10% higher.) Another method may prefer another site, spin or path than r²SCAN's. DD-PBE0 is PBE0 with 1/ε∞ of exact exchange, here 0.24. A full shell with a wide gap was tested for a magnetic state only in r²SCAN. There is no spin–orbit coupling, and no thermal or zero-point term. A cell's highest filled and lowest empty Kohn–Sham levels are given where they lie at the guest, shifted for its images, which can put them outside the gap.", "cells": "The film is modelled by 6 periodic cells, with no surface, which were chosen from 32 for a low energy, a wide gap and few dangling bonds. First learned NEP potentials quenched them from the melt at a median rate of about 20 K/ps and a chosen density, with springs against gas molecules, and the learned PET-MAD-S 1.6 annealed those. r²SCAN, in an earlier build of our DFT code, then aged each by keeping whichever of over 100 local disturbances lowered it, and r²SCAN+rVV10 relaxed it to zero stress. This record uses 4 of them.", "check_against_measurements": "This film and charge haven't been checked. In the method's main check, which it missed, singly charged ions' barriers in SiO₂ and As₂Se₃ were about a quarter too low. Six looser comparisons were from 56% too low to 31% too high, and four disputed or doubtful measurements were missed by factors of 2 to 9.", "known_errors": "Cells' barriers scatter by a median 21% of their mean. A missed chain leaves a barrier too high, and a missed site too low. Searched twice as hard from another seed, 11 barriers under 2.8 eV moved by a mean of 7% (37% at worst). Higher ones are usually too high: 11 moved by a mean of 12% (39% at worst), mostly downwards. The RPA, at r²SCAN's structures, differed from 113 full shells' barriers by a mean of 4%, and VASP's r²SCAN from 14 barriers by 1%. In cells four times as large, 9 barriers at charge +1 moved by a mean of 1.4%, and 3 other saddles weren't found again. Real films have rarer and deeper traps, and other defects, than a few small cells do.", "film_alone": {"atoms_in_a_cell": {"N": 64, "Si": 48}, "density_g_per_cm3": 3.08, "r²SCAN_permittivity_at_Γ_as_a_median_of_three_cells": {"static": 8.44, "optical": 4.11}, "gap_at_Γ_eV": {"r²SCAN": 3.44, "r²SCAN+rVV10": 3.4, "PBEsol": 2.91, "HSE06": 4.31, "DD-PBE0": 4.98}, "flaws_summed_over_these_cells": {"N with 4 bonds": 14, "N with 2 bonds": 8, "Si with 5 bonds": 6}}, "definitions": "A cell's barrier is the highest top on the lowest chain of hops found that takes the guest from its lowest site to a site at least 10 Å away, and counts from the lowest site. The search, in r²SCAN, pulled the guest from the low sites in many directions, ran elastic bands between some of them, converged the saddles that mattered, and relaxed to both sides of each. The other methods were run only at the first site and r²SCAN's one or two highest tops, so they can miss their own highest. It's that atom's own barrier, with no field and no other defect. The charge is the whole cell's, and the barrier has no correction for its images. The film's strain energy is that of its atoms as they stand, with the guest taken away, over the untouched film. Its lasting change compares the last site with the first, each emptied and relaxed. Two of the film's atoms count as bonded up to 0.33 Å over their covalent radii's sum, unless both are Si, Ge, B or P and they share two or more N, O or C neighbours. A bond is listed as broken or made only if their distance also changes by over 0.5 Å, and a metal's contacts with metals, Si or Ge aren't listed.", "this_charge's_mean_energy_over_the_stablest_at_mid-gap_eV": {"r²SCAN": 0.0, "HSE06": 0.0}, "methods_spread_percent_of_r²SCAN's": 10, "methods_agree_on_the_cells'_order": false, "by_cell": {"cell 1": {"search": "5 paths that a learned potential proposed, 955 pulls (306 of them drawing together atoms of the film that had lost a bond) and 14 bands met 239 sites and 60 converged saddles, in 30,393 force calls, of which the last 7,288 gained little or nothing.", "r²SCAN": {"lowest_site": {"film's_bonds_changed": {"broken": {"Si–N": 5}, "made": {"Si–N": 5}}, "neighbours_Å": "N 2.00, N 2.10, N 2.21, N 2.53, N 2.77", "guest's_Bader_charge_e": 1.88, "cell's_moment_μB": 0, "highest_filled_level": {"over_the_film's_valence_edge_eV": -0.0, "share_on_the_guest": 0.12}, "lowest_empty_level": {"over_the_film's_valence_edge_eV": 2.45, "share_on_the_guest": 0.44}, "film's_strain_energy_eV": 3.76, "atoms_within_3.6_Å_of_the_guest_xyz": "N -1.50 -1.11 -0.72; N 1.34 0.48 -1.54; N 0.11 1.08 1.92; N -1.48 1.63 -1.24; Si 1.28 -1.31 -1.83; N 1.17 -1.71 1.84; Si -2.46 0.09 -1.44; Si 0.79 -0.29 2.88; Si 1.72 1.96 1.73; Si -1.33 -2.79 -0.62; N -0.91 -1.12 2.93; Si 2.98 1.01 -0.87; Si -0.33 -2.50 2.26; N 2.53 2.27 0.23; Si -1.32 1.79 2.67; N 2.39 0.60 2.45; Si -2.71 2.24 -0.12; N -1.23 -3.22 1.02"}, "highest_top": {"distance_from_the_lowest_site_Å": 9.3, "film's_bonds_changed_since_then": {"broken": {"Si–N": 6}, "made": {"Si–N": 5}}, "neighbours_Å": "N 2.04, N 2.18, N 2.33, N 2.58, Si 2.58, N 2.96, N 2.99, N 3.00", "guest's_Bader_charge_e": 1.88, "cell's_moment_μB": 0, "highest_filled_level": {"over_the_film's_valence_edge_eV": 0.09, "share_on_the_guest": 0.11}, "lowest_empty_level": {"over_the_film's_valence_edge_eV": 2.08, "share_on_the_guest": 0.35}, "film's_strain_energy_eV": 7.4, "atoms_within_3.6_Å_of_the_guest_xyz": "N 0.78 0.14 1.88; N -0.42 -2.13 0.24; N -0.09 -0.32 -2.31; N 1.41 1.51 -1.54; Si 2.53 -0.52 -0.14; Si -1.75 -1.95 1.24; N 0.34 2.93 0.14; N -1.56 1.87 -1.74; Si -0.01 2.57 -1.52; N -2.85 -0.92 0.23; N 2.25 -1.08 -1.72; Si 1.53 0.11 -2.63; Si -1.48 0.56 -2.85; Si -0.02 -0.42 3.25; Si 2.28 0.82 2.22; Si 2.02 2.62 -0.30; N -1.49 -1.18 2.76; Si -0.83 -1.80 -2.76"}, "hops": [{"top_eV": 1.83, "top_is": "a site with next to no barrier beside it", "neighbours_at_the_top_Å": "N 2.03, N 2.08, Si 2.38, N 2.55, N 2.58, N 2.65, N 2.73", "next_site_eV": 0.71, "neighbours_there_Å": "N 2.00, N 2.15, N 2.17, N 2.67, Si 2.73, N 2.74", "guest_moves_Å": 4.1, "film's_largest_move_Å": 1.1, "lesser_sites_passed": 4}, {"top_eV": 1.49, "neighbours_at_the_top_Å": "N 1.99, N 2.12, N 2.19, Si 2.56, N 2.94", "next_site_eV": 0.45, "neighbours_there_Å": "N 2.02, N 2.17, N 2.19, N 2.46, N 2.49, N 2.51, Si 2.56, N 2.65", "guest_moves_Å": 2.5, "film's_largest_move_Å": 1.2}, {"top_eV": 1.56, "neighbours_at_the_top_Å": "N 1.96, N 2.10, N 2.23, Si 2.59, N 3.01", "next_site_eV": 0.86, "neighbours_there_Å": "N 2.00, N 2.15, N 2.18, N 2.70, Si 2.73, N 2.75", "guest_moves_Å": 2.4, "film's_largest_move_Å": 1.2}, {"top_eV": 3.84, "neighbours_at_the_top_Å": "N 2.02, N 2.08, N 2.24, N 2.33, Si 2.56, N 2.62, N 2.74, N 2.93", "next_site_eV": 2.03, "neighbours_there_Å": "N 2.04, N 2.10, N 2.33, N 2.43, N 2.63, Si 2.65, N 2.77", "guest_moves_Å": 1.0, "film's_largest_move_Å": 3.2, "lesser_sites_passed": 3}, {"top_eV": 3.12, "neighbours_at_the_top_Å": "N 1.97, N 2.10, N 2.22, N 2.33, N 2.41, Si 2.48, N 2.97", "next_site_eV": 1.09, "neighbours_there_Å": "N 2.21, N 2.23, N 2.41, Si 2.55, N 2.57, N 2.77, N 3.01", "guest_moves_Å": 2.9, "film's_largest_move_Å": 2.1, "lesser_sites_passed": 4}, {"top_eV": 3.93, "neighbours_at_the_top_Å": "N 2.04, N 2.18, N 2.33, N 2.58, Si 2.58, N 2.96, N 2.99, N 3.00", "next_site_eV": 2.41, "neighbours_there_Å": "N 2.02, N 2.07, N 2.23, N 2.37, N 2.48, N 2.63", "guest_moves_Å": 3.1, "film's_largest_move_Å": 2.9, "lesser_sites_passed": 2}], "film's_bonds_changed_at_the_end": {"broken": {"Si–N": 6}, "made": {"Si–N": 6}}, "lasting_change_in_the_film_eV": 5.13}}, "cell 2": {"search": "10 paths that a learned potential proposed, 745 pulls (318 of them drawing together atoms of the film that had lost a bond) and 25 bands met 262 sites and 75 converged saddles, in 25,646 force calls, of which the last 7,379 gained little or nothing.", "r²SCAN": {"lowest_site": {"film's_bonds_changed": {"broken": {"Si–N": 3}, "made": {"Si–N": 1, "Si–Si": 1}}, "neighbours_Å": "N 2.03, N 2.11, N 2.29, N 2.31, N 2.43, N 2.52", "cell's_moment_μB": 0, "lowest_empty_level": {"over_the_film's_valence_edge_eV": 2.88, "share_on_the_guest": 0.61}, "film's_strain_energy_eV": 5.69, "atoms_within_3.6_Å_of_the_guest_xyz": "N -0.63 0.82 1.75; N 0.99 -1.86 0.16; N 1.25 -0.25 -1.89; N -0.58 2.03 -0.95; N -1.65 -1.41 1.10; N 2.33 0.90 0.37; Si -0.12 -2.41 1.34; Si -2.21 0.11 1.72; Si 1.95 -1.74 -1.23; Si 2.40 1.01 -1.43; N -1.44 -1.19 -2.45; Si -2.41 1.87 -0.87; Si 0.05 -0.41 -3.15; N -3.09 0.86 0.40; Si -0.46 2.24 2.63; Si 0.20 2.44 -2.50; Si 2.21 2.49 1.14; N 1.76 2.52 -1.85"}, "highest_top": {"distance_from_the_lowest_site_Å": 0.7, "film's_bonds_changed_since_then": {"broken": {"Si–N": 2, "Si–Si": 1}, "made": {"Si–N": 3}}, "neighbours_Å": "N 1.99, N 2.18, N 2.29, N 2.37, Si 2.52, N 2.56, N 3.00", "guest's_Bader_charge_e": 1.73, "cell's_moment_μB": 0, "highest_filled_level": {"over_the_film's_valence_edge_eV": 0.63, "share_on_the_guest": 0.19}, "lowest_empty_level": {"over_the_film's_valence_edge_eV": 2.31, "share_on_the_guest": 0.37}, "film's_strain_energy_eV": 6.42, "atoms_within_3.6_Å_of_the_guest_xyz": "N -1.00 0.19 1.71; N 2.14 0.33 0.27; N -1.14 1.65 -1.09; N 0.96 -0.81 -2.01; Si -1.08 -2.28 -0.04; N 0.59 -2.49 0.05; Si 2.18 0.38 -1.57; Si 1.97 1.90 1.06; Si -2.66 0.77 -1.08; N 1.40 1.88 -1.87; N 0.19 2.68 1.35; Si -2.57 -0.50 1.67; Si 1.58 -2.33 -1.32; Si -0.82 1.63 2.57; Si -1.06 3.03 -0.02; Si -0.13 1.90 -2.64; N -2.25 -2.09 1.23; Si -0.27 -1.02 -3.24; N -3.40 0.35 0.38; Si 3.28 -1.08 0.64"}, "hops": [{"top_eV": 4.48, "neighbours_at_the_top_Å": "N 1.99, N 2.18, N 2.29, N 2.37, Si 2.52, N 2.56, N 3.00", "next_site_eV": 0.31, "neighbours_there_Å": "N 2.09, N 2.17, N 2.33, N 2.39, N 2.51, N 2.57, N 2.71, N 2.80", "guest_moves_Å": 3.5, "film's_largest_move_Å": 2.2, "lesser_sites_passed": 9}, {"top_eV": 3.9, "neighbours_at_the_top_Å": "N 2.00, N 2.04, N 2.16, N 2.20, N 2.37, Si 2.56", "next_site_eV": 2.46, "neighbours_there_Å": "N 2.02, N 2.16, N 2.19, N 2.35, N 2.35, Si 2.39", "guest_moves_Å": 2.7, "film's_largest_move_Å": 1.9, "lesser_sites_passed": 3}, {"top_eV": 4.48, "top_is": "a site with next to no barrier beside it", "neighbours_at_the_top_Å": "N 2.05, N 2.08, N 2.30, N 2.31, N 2.44, Si 2.55", "next_site_eV": 2.39, "neighbours_there_Å": "N 2.01, N 2.11, N 2.16, N 2.25, N 2.64, N 2.74, N 2.96", "guest_moves_Å": 3.0, "film's_largest_move_Å": 2.7, "lesser_sites_passed": 6}, {"top_eV": 4.23, "neighbours_at_the_top_Å": "N 1.92, N 2.14, N 2.19, Si 2.48, N 2.81", "next_site_eV": 2.36, "neighbours_there_Å": "N 2.01, N 2.15, N 2.29, N 2.40, Si 2.51, N 2.62", "guest_moves_Å": 3.0, "film's_largest_move_Å": 1.0, "lesser_sites_passed": 1}, {"top_eV": 3.33, "neighbours_at_the_top_Å": "N 1.98, N 2.10, N 2.24, N 2.39, N 2.56, Si 2.88", "next_site_eV": 1.75, "neighbours_there_Å": "N 1.93, N 2.05, N 2.25, N 2.33, N 2.50, N 2.90", "guest_moves_Å": 0.1, "film's_largest_move_Å": 0.9}, {"top_eV": 3.61, "neighbours_at_the_top_Å": "N 2.19, N 2.39, N 2.40, N 2.43, N 2.58, N 2.77", "next_site_eV": 2.88, "neighbours_there_Å": "N 1.95, N 2.11, N 2.36, N 2.55, N 2.55, N 2.62", "guest_moves_Å": 5.2, "film's_largest_move_Å": 2.3, "lesser_sites_passed": 7}], "film's_bonds_changed_at_the_end": {"broken": {"Si–N": 3, "Si–Si": 1}, "made": {"Si–N": 3, "Si–Si": 1}}, "lasting_change_in_the_film_eV": -1.3}}, "cell 3": {"search": "6 paths that a learned potential proposed, 391 pulls (120 of them drawing together atoms of the film that had lost a bond) and 20 bands met 146 sites and 38 converged saddles, in 12,551 force calls, of which the last 7,366 gained little or nothing.", "r²SCAN": {"lowest_site": {"film's_bonds_changed": {"broken": {"Si–N": 3}, "made": {"Si–N": 1, "Si–Si": 1}}, "neighbours_Å": "N 2.07, N 2.11, N 2.22, N 2.41, N 2.72, N 2.94", "cell's_moment_μB": 0, "lowest_empty_level": {"over_the_film's_valence_edge_eV": 1.6, "share_on_the_guest": 0.74}, "film's_strain_energy_eV": 4.86, "atoms_within_3.6_Å_of_the_guest_xyz": "N -2.04 -0.31 -0.13; N 1.63 -0.65 1.17; N -0.39 0.53 -2.12; N -0.51 0.64 2.27; Si 0.41 -0.89 2.35; N -0.36 -2.24 1.49; Si 0.00 -1.15 -2.64; N 1.59 -1.35 -2.08; N -1.13 -2.18 -1.90; Si -2.46 -1.78 -0.74; Si -3.16 0.94 -0.35; Si 0.78 1.69 -2.76; Si -2.34 0.85 2.46; N -2.84 1.79 1.13"}, "highest_top": {"distance_from_the_lowest_site_Å": 10.4, "film's_bonds_changed_since_then": {"broken": {"Si–N": 3, "Si–Si": 1}, "made": {"Si–N": 3}}, "neighbours_Å": "N 1.95, N 2.01, N 2.02, N 2.54, N 3.00", "guest's_Bader_charge_e": 1.92, "cell's_moment_μB": 0, "lowest_empty_level": {"over_the_film's_valence_edge_eV": 1.03, "share_on_the_guest": 0.1}, "film's_strain_energy_eV": 9.06, "atoms_within_3.6_Å_of_the_guest_xyz": "N -1.26 -0.32 -1.45; N 1.70 1.03 -0.31; N 0.56 -0.81 1.76; N -0.96 2.19 -0.86; Si 0.89 2.37 -1.03; Si -0.99 1.09 -2.38; N -0.87 -2.83 -0.42; Si -0.94 -1.27 2.60; Si -2.07 -1.82 -1.33; N 1.68 -1.94 -1.77; Si 1.81 -2.15 1.35; Si -1.90 2.38 0.87; N -0.28 2.88 1.54; N -2.07 1.31 2.23; N -2.45 -1.30 1.83; N 0.58 1.89 -2.68; Si 1.80 -0.15 2.82; Si 3.25 0.76 0.34; N -3.31 1.21 0.26; Si 0.49 -3.23 -1.45; N 3.09 -0.67 1.70"}, "hops": [{"top_eV": 2.61, "neighbours_at_the_top_Å": "N 1.90, N 2.22, N 2.29, N 2.36, N 2.43, Si 2.65, N 2.71", "next_site_eV": 0.5, "neighbours_there_Å": "N 1.90, N 2.20, N 2.27, N 2.39, N 2.42, Si 2.67, N 2.75", "guest_moves_Å": 2.2, "film's_largest_move_Å": 1.3, "lesser_sites_passed": 3}, {"top_eV": 2.92, "neighbours_at_the_top_Å": "N 2.02, N 2.14, N 2.28, N 2.34, N 2.40", "next_site_eV": 0.83, "neighbours_there_Å": "N 1.99, N 2.26, N 2.32, N 2.35, N 2.38, N 2.49, Si 2.60, N 2.91", "guest_moves_Å": 4.2, "film's_largest_move_Å": 0.8, "lesser_sites_passed": 3}, {"top_eV": 3.1, "neighbours_at_the_top_Å": "N 2.04, N 2.26, N 2.27, N 2.31, N 2.40", "next_site_eV": 2.15, "neighbours_there_Å": "N 2.04, N 2.14, N 2.26, N 2.33, N 2.42", "guest_moves_Å": 1.4, "film's_largest_move_Å": 1.2, "lesser_sites_passed": 2}, {"top_eV": 3.23, "neighbours_at_the_top_Å": "N 2.29, N 2.33, N 2.36, N 2.45, N 2.46, Si 2.57, Si 2.60, N 2.62, N 2.78", "next_site_eV": 2.25, "neighbours_there_Å": "N 1.98, N 2.10, N 2.14, N 2.27, N 2.38, Si 2.62, N 2.68", "guest_moves_Å": 3.0, "film's_largest_move_Å": 2.7, "lesser_sites_passed": 4}, {"top_eV": 3.78, "neighbours_at_the_top_Å": "N 2.04, N 2.06, N 2.09, N 2.21, N 2.36, N 2.46, N 2.90", "next_site_eV": 3.27, "neighbours_there_Å": "N 2.04, N 2.08, N 2.12, N 2.23, N 2.32, N 2.51, N 2.87, N 2.90", "guest_moves_Å": 2.1, "film's_largest_move_Å": 2.7, "lesser_sites_passed": 2}, {"top_eV": 5.13, "neighbours_at_the_top_Å": "N 1.95, N 2.01, N 2.02, N 2.54, N 3.00", "next_site_eV": 0.99, "neighbours_there_Å": "N 1.99, N 2.04, N 2.04, N 2.25, N 2.72", "guest_moves_Å": 2.7, "film's_largest_move_Å": 3.4, "lesser_sites_passed": 1}], "film's_bonds_changed_at_the_end": {"broken": {"Si–N": 4, "Si–Si": 1}, "made": {"Si–N": 5}}, "lasting_change_in_the_film_eV": 7.04}}, "cell 4": {"search": "6 paths that a learned potential proposed, 841 pulls (291 of them drawing together atoms of the film that had lost a bond) and 14 bands met 232 sites and 48 converged saddles, in 23,969 force calls, of which the last 7,537 gained little or nothing.", "r²SCAN": {"lowest_site": {"film's_bonds_changed": {"broken": {"Si–N": 6}, "made": {"Si–N": 5, "Si–Si": 1}}, "neighbours_Å": "N 2.10, N 2.21, N 2.25, N 2.26, N 2.52", "guest's_Bader_charge_e": 1.91, "cell's_moment_μB": 0, "lowest_empty_level": {"over_the_film's_valence_edge_eV": 2.56, "share_on_the_guest": 0.46}, "film's_strain_energy_eV": 3.14, "atoms_within_3.6_Å_of_the_guest_xyz": "N 1.14 1.18 1.32; N -1.99 0.70 -0.67; N 0.40 -1.99 0.97; N 1.53 1.10 -1.25; N 1.15 -1.46 -1.70; Si -2.23 -1.17 -1.25; Si -1.47 -2.32 0.65; Si 2.04 2.00 0.17; Si 1.27 -2.64 -0.37; Si 2.50 -0.23 -1.85; Si 0.68 1.13 2.95; N 0.03 -0.45 3.23; Si 0.96 -1.74 2.62; Si -2.99 1.22 0.70; N -1.51 -0.88 -2.85; Si -1.97 1.89 -1.94; N -1.50 -2.87 -1.05; N -2.44 0.74 2.30; Si 1.18 2.64 -1.99; Si -0.01 -1.73 -3.11; N -0.49 2.61 -2.43"}, "highest_top": {"distance_from_the_lowest_site_Å": 6.2, "film's_bonds_changed_since_then": {"broken": {"Si–N": 7, "Si–Si": 1}, "made": {"Si–N": 9}}, "neighbours_Å": "N 1.90, N 2.05, N 2.24, N 2.36, N 2.40, Si 2.51, Si 2.55, N 2.63", "guest's_Bader_charge_e": 1.85, "cell's_moment_μB": 0, "lowest_empty_level": {"over_the_film's_valence_edge_eV": 2.05, "share_on_the_guest": 0.45}, "film's_strain_energy_eV": 6.53, "atoms_within_3.6_Å_of_the_guest_xyz": "N -1.52 -0.64 0.94; N -1.33 0.40 -1.51; N 0.47 2.02 -0.85; N 0.91 -1.98 0.91; N 2.40 0.14 -0.03; Si 1.93 -0.33 1.58; Si 1.82 1.00 -1.48; N 1.03 1.00 2.21; Si -2.47 -0.73 -0.68; Si -0.85 -2.58 0.74; N 1.08 -0.06 -2.67; Si -1.10 2.08 -1.78; N -1.59 -2.36 -0.83; Si -0.60 0.16 -3.04; Si -1.98 -0.98 2.55"}, "hops": [{"top_eV": 1.18, "neighbours_at_the_top_Å": "N 2.10, N 2.19, N 2.25, N 2.26, N 2.55", "next_site_eV": 0.36, "neighbours_there_Å": "N 2.10, N 2.17, N 2.23, N 2.29, N 2.59", "guest_moves_Å": 0.1, "film's_largest_move_Å": 1.4}, {"top_eV": 4.69, "top_is": "the highest point of a pull or a band, as no saddle converged", "neighbours_at_the_top_Å": "N 2.05, N 2.17, N 2.17, N 2.24, N 2.42", "next_site_eV": 1.97, "neighbours_there_Å": "N 2.05, N 2.17, N 2.20, N 2.24, N 2.38", "guest_moves_Å": 0.3, "film's_largest_move_Å": 1.4, "lesser_sites_passed": 2}, {"top_eV": 2.84, "neighbours_at_the_top_Å": "N 2.05, N 2.18, N 2.18, N 2.25, N 2.42", "next_site_eV": 1.0, "neighbours_there_Å": "N 2.06, N 2.15, N 2.16, N 2.27, N 2.55", "guest_moves_Å": 0.1, "film's_largest_move_Å": 1.1, "lesser_sites_passed": 1}, {"top_eV": 4.27, "neighbours_at_the_top_Å": "N 2.07, N 2.16, N 2.17, N 2.40, N 2.44, Si 2.48, N 2.67", "next_site_eV": 1.51, "neighbours_there_Å": "N 2.03, N 2.15, N 2.16, N 2.34, N 2.59", "guest_moves_Å": 4.9, "film's_largest_move_Å": 1.3, "lesser_sites_passed": 4}, {"top_eV": 5.29, "neighbours_at_the_top_Å": "N 1.90, N 2.05, N 2.24, N 2.36, N 2.40, Si 2.51, Si 2.55, N 2.63", "next_site_eV": 0.99, "neighbours_there_Å": "N 1.99, N 2.06, N 2.15, N 2.25, N 2.50, N 2.75", "guest_moves_Å": 6.7, "film's_largest_move_Å": 1.0, "lesser_sites_passed": 3}, {"top_eV": 3.11, "neighbours_at_the_top_Å": "N 1.98, N 2.11, N 2.15, N 2.51, N 2.54", "next_site_eV": 2.3, "neighbours_there_Å": "N 2.04, N 2.26, N 2.38, N 2.40, N 2.43, N 2.44, N 2.50, Si 2.66", "guest_moves_Å": 2.8, "film's_largest_move_Å": 0.8, "lesser_sites_passed": 1}], "film's_bonds_changed_at_the_end": {"broken": {"Si–N": 8, "Si–Si": 1}, "made": {"Si–N": 7}}, "lasting_change_in_the_film_eV": 1.0}}}, "doubts": ["Some of these results are doubtful; see the notes after them."], "notes_on_the_results": {"doubts": ["At the lowest site in cell 1, the guest binds to or undoes a flaw of the cell's own (N with 2 bonds, N with 4 bonds, Si with 5 bonds), which may hold some of the charge, and may be rarer in a real film.", "In cell 1 the guest leaves the film damaged, so a lower way probably exists, which may be a collective one.", "At the lowest site in cell 2, the guest binds to or undoes a flaw of the cell's own (N with 4 bonds, Si with 5 bonds), which may hold some of the charge, and may be rarer in a real film.", "In the single step over the highest top in cell 2, one of the film's atoms moves 1.0 Å, and the guest only 0.2 Å. That may be what frees the guest, or a lower chain may avoid it.", "At the lowest site in cell 3, the guest binds to or undoes a flaw of the cell's own (N with 2 bonds, N with 4 bonds), which may hold some of the charge, and may be rarer in a real film.", "In cell 3 the guest leaves the film damaged, so a lower way probably exists, which may be a collective one.", "At the lowest site in cell 4, the guest binds to or undoes a flaw of the cell's own (N with 2 bonds, N with 4 bonds, Si with 5 bonds), which may hold some of the charge, and may be rarer in a real film."]}, "run_times": ["further relaxations at one charge, in r²SCAN at the searches' cutoff, in our DFT code, 4 runs (113 atoms): 996 to 1,148 s each on 8 vCPUs (AMD EPYC, Intel Xeon).", "a stretch of the search for hops, in r²SCAN at the searches' cutoff, in our DFT code, 11 runs (113 atoms): 4 to 7,575 s each on 8 vCPUs (AMD EPYC).", "searches for saddles and their ends with a learned potential, and not DFT, 8 runs (113 atoms): 461 to 723 s each on one shared H100.", "saddles from proposed paths, in r²SCAN at the searches' cutoff, in our DFT code, 4 runs (113 atoms): 1,040 to 6,854 s each on 8 vCPUs (AMD EPYC, Intel Xeon).", "a stretch of the search for hops, in r²SCAN at the searches' cutoff, in our DFT code, 11 runs (113 atoms): 2,766 to 7,499 s each on 16 vCPUs (AMD EPYC, Intel Xeon, Intel Xeon Platinum 8488C).", "single points in r²SCAN, with the search for lower states, in our DFT code, 16 runs (112 to 113 atoms): 32 to 1,097 s each on 8 vCPUs (AMD EPYC, AMD EPYC 9755, Intel Xeon).", "single points in r²SCAN, then r²SCAN+rVV10, then PBEsol, with the search for lower states, in our DFT code, 10 runs (113 atoms): 142 to 509 s each on 8 vCPUs (AMD EPYC, AMD EPYC 9755, Intel Xeon).", "single points in HSE06, then DD-PBE0, with the search for lower states, in our DFT code, 4 runs (113 atoms): 606 to 987 s each on 16 vCPUs (AMD EPYC 9755, Intel Xeon).", "single points in HSE06, then DD-PBE0, with the search for lower states, in our DFT code, 6 runs (113 atoms): 24 to 30 s each on one H100.", "relaxations of the film with the guest taken out, in r²SCAN at the searches' cutoff, in our DFT code, 4 runs (112 atoms): 180 to 731 s each on 4 vCPUs (AMD EPYC, Intel Xeon).", "bands that could complete a lower chain, in r²SCAN at the searches' cutoff, in our DFT code (113 atoms): 52 s on one H100."]}